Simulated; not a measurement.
{"material": "amorphous Al₅₁Si₂₉B₂₀ oxynitride with 11% N", "family": "silicate glasses and oxynitrides", "design": {"base": "Al", "second": "B", "second_percent": 20, "third": "Si", "third_percent": 29, "fourth": null, "fourth_percent": 0, "nitrogen": 11}, "nominal_atomic_percent": {"Al": 19.93, "B": 7.81, "N": 6.7, "O": 54.22, "Si": 11.33}, "method": "One cell of this glass, which learned potentials quenched from the melt and DFT then relaxed. One cell's values scatter about the glass's. Springs kept the hot anions from pairing. So fast a quench leaves more disorder than a real glass has, and the composition may really crystallise or unmix. VASP then calculated the cells in r²SCAN+rVV10 at one k-point, without spin. A cell counts as relaxed if no force is over 0.15 eV/Å. A learned potential proposes how the ions follow a strain or a field, and directions in which it slides are pinned. That can leave one cell's modulus a fifth too high. The moduli are Voigt's averages, an upper bound. Neighbours are counted within 1.32 times the cation's usual distance to its three nearest anions, and their means are over the cations. The mean bond length averages each kind of bond's median. The formation energy is from the elements' crystals and molecules, whose runs had their own cutoff and k-meshes, with no correction. The electrons' responses are plain r²SCAN's. The spectrum is of independent electrons on a finer mesh, with the empty bands raised by HSE06's shift. Tauc's line is fitted where α is 30,000 to 200,000 per cm, and no gap is given where it ends well below the cells' lowest transitions. The index is at 633 nm, from ε∞ in a finite field, with that spectrum's dispersion.", "check_against_measurements": {"summary": "Against measurements on dense films and bulk glasses of oxides and oxynitrides, this method's mean error, and its root-mean-square error in a change, were: density 1% low and 5% (45 cases); Young's modulus 18% low and 21% (29 cases); index 1% high and 3% (34 cases); dielectric constant κ 3% low and 37% (76 cases); Tauc gap 13% low and 23% (31 cases, and 1 with no value). Over amorphous materials of all sorts, they were 1% high and 2% for 50 bond lengths, and 1% high and 13% for 53 coordination numbers. No formation energy or thermal conductivity was compared.", "properties": {"density": {"bar": "met", "least_change_taken_as_resolved": "12%"}, "Young's modulus": {"bar": "missed, with an error in a change of 21% (23% among films), against a bar of 11% and 64% for predicting no change", "least_change_taken_as_resolved": "26%"}, "refractive index": {"bar": "missed, with an error in a change of 4.1% among films, against a bar of 3.5% and 19% for predicting no change", "least_change_taken_as_resolved": "7%"}, "dielectric constant κ": {"bar": "missed, with an error in a change of 37% (45% among films), against a bar of 15% and 90% for predicting no change", "least_change_taken_as_resolved": "57%"}, "Tauc gap": {"bar": "missed, with an error in a change of 23%, against a bar of 9% and 39% for predicting no change", "least_change_taken_as_resolved": "26%"}, "mean bond length": {"bar": "missed, with an error in a change of 2.7% among films, against a bar of 2% and 22% for predicting no change", "least_change_taken_as_resolved": "4%"}, "mean coordination number": {"bar": "missed, with an error in a change of 13% (15% among films), against a bar of 10% and 69% for predicting no change", "least_change_taken_as_resolved": "17%"}}}, "caution": "Some of these results are doubtful; see the notes after them.", "atoms_in_the_cell": {"Al": 20, "B": 7, "N": 7, "O": 54, "Si": 12}, "density_g_per_cm3": 2.548, "youngs_modulus_gpa": 101.189, "mean_coordination": 3.974, "mean_bond_length_angstrom": 1.695, "formation_energy_ev_per_atom": -2.744, "bulk_modulus_gpa": 74.27, "shear_modulus_gpa": 39.747, "failures": [], "structure_from_the_learned_potential": {"cubic_cell_side_angstrom": 10.793, "positions_angstrom": {"Al": [[5.478, 5.308, 10.635], [2.161, 5.225, 8.364], [9.963, 4.72, 8.408], [8.194, 7.653, 4.642], [5.276, 7.594, 5.27], [0.404, 6.847, 6.42], [0.892, 4.461, 4.639], [0.433, 2.956, 10.085], [2.018, 8.246, 9.556], [10.259, 5.683, 0.758], [8.225, 6.917, 7.155], [10.113, 9.27, 5.93], [6.87, 4.237, 7.913], [1.718, 0.551, 5.465], [7.714, 4.065, 2.413], [5.167, 10.104, 2.96], [7.785, 1.172, 2.19], [8.088, 6.973, 1.485], [3.168, 5.788, 5.428], [5.805, 4.593, 4.775]], "B": [[4.802, 5.013, 7.6], [4.079, 1.783, 1.797], [1.486, 9.552, 1.314], [9.141, 10.312, 8.55], [3.759, 8.704, 1.214], [0.268, 10.616, 10.168], [5.893, 2.937, 1.232]], "N": [[7.906, 0.198, 8.663], [9.597, 7.429, 0.521], [8.369, 7.715, 8.81], [5.51, 5.001, 8.865], [3.107, 9.066, 8.291], [9.55, 7.404, 5.92], [3.46, 5.163, 7.155]], "O": [[9.075, 0.065, 2.706], [0.268, 1.671, 3.367], [8.34, 9.464, 5.023], [1.373, 6.092, 5.209], [0.876, 1.185, 6.818], [2.649, 1.723, 4.711], [7.195, 9.217, 10.657], [4.829, 2.273, 0.719], [2.927, 10.166, 5.754], [8.91, 2.684, 2.299], [4.861, 8.724, 1.957], [3.91, 5.351, 0.63], [1.117, 8.467, 6.507], [3.327, 2.73, 2.423], [1.274, 9.687, 10.705], [5.831, 4.734, 6.565], [0.445, 1.084, 9.974], [2.452, 6.487, 9.635], [8.747, 5.322, 1.677], [2.648, 4.29, 4.416], [4.936, 3.128, 4.518], [6.812, 0.512, 6.111], [0.364, 7.868, 9.062], [6.691, 6.73, 0.159], [0.423, 2.888, 1.008], [4.757, 6.056, 4.555], [6.995, 2.546, 7.916], [0.194, 10.335, 4.716], [8.413, 5.153, 7.665], [6.413, 4.149, 0.82], [0.53, 5.622, 7.716], [6.686, 0.177, 3.388], [7.295, 0.877, 0.512], [3.729, 8.65, 10.615], [0.68, 10.196, 2.128], [6.555, 2.538, 2.363], [6.916, 7.278, 5.933], [9.776, 10.013, 7.441], [10.521, 3.025, 8.341], [9.848, 9.896, 9.808], [3.626, 7.685, 5.953], [4.161, 0.503, 2.233], [7.27, 4.762, 3.929], [0.073, 3.564, 5.868], [5.647, 8.097, 8.846], [2.496, 8.773, 1.772], [7.716, 7.615, 3.024], [0.015, 4.285, 3.191], [1.209, 5.726, 1.067], [5.326, 10.599, 9.557], [9.071, 1.714, 6.572], [5.617, 9.277, 4.64], [1.962, 4.092, 9.8], [10.118, 4.611, 10.126]], "Si": [[9.757, 8.068, 9.806], [6.961, 10.304, 4.867], [2.408, 5.358, 0.102], [10.54, 2.907, 2.433], [4.51, 9.221, 9.223], [3.439, 2.902, 4.043], [2.721, 8.885, 6.647], [6.912, 10.737, 10.087], [10.553, 0.145, 3.222], [7.68, 1.262, 7.297], [6.973, 7.87, 9.775], [10.566, 2.321, 6.829]]}}, "structure_relaxed_by_dft": {"cubic_cell_side_angstrom": 10.765, "positions_angstrom": {"Al": [[5.474, 5.312, 10.615], [2.161, 5.199, 8.345], [9.938, 4.71, 8.402], [8.171, 7.64, 4.641], [5.264, 7.566, 5.255], [0.408, 6.825, 6.406], [0.881, 4.463, 4.609], [0.441, 2.939, 10.057], [2.021, 8.224, 9.531], [10.233, 5.669, 0.771], [8.203, 6.903, 7.147], [10.088, 9.243, 5.923], [6.848, 4.239, 7.907], [1.713, 0.544, 5.437], [7.689, 4.051, 2.397], [5.144, 10.063, 2.964], [7.755, 1.169, 2.19], [8.069, 6.962, 1.485], [3.158, 5.774, 5.396], [5.803, 4.575, 4.763]], "B": [[4.783, 5.003, 7.577], [4.062, 1.76, 1.769], [1.48, 9.511, 1.315], [9.128, 10.287, 8.533], [3.746, 8.657, 1.225], [0.286, 10.588, 10.136], [5.876, 2.924, 1.211]], "N": [[7.891, 0.199, 8.645], [9.587, 7.417, 0.54], [8.354, 7.711, 8.792], [5.482, 5.01, 8.844], [3.1, 9.06, 8.264], [9.527, 7.382, 5.905], [3.447, 5.144, 7.122]], "O": [[9.036, 0.058, 2.707], [0.251, 1.667, 3.377], [8.317, 9.448, 5.03], [1.367, 6.09, 5.176], [0.878, 1.19, 6.788], [2.634, 1.72, 4.683], [7.171, 9.209, 10.638], [4.812, 2.262, 0.689], [2.928, 10.133, 5.704], [8.877, 2.67, 2.287], [4.845, 8.671, 1.975], [3.914, 5.349, 0.652], [1.119, 8.442, 6.492], [3.314, 2.712, 2.398], [1.289, 9.658, 10.674], [5.828, 4.713, 6.545], [0.471, 1.082, 9.925], [2.453, 6.464, 9.613], [8.712, 5.307, 1.664], [2.632, 4.284, 4.381], [4.923, 3.12, 4.496], [6.772, 0.521, 6.111], [0.37, 7.852, 9.04], [6.678, 6.724, 0.167], [0.429, 2.846, 1.007], [4.751, 6.033, 4.531], [6.981, 2.549, 7.932], [0.194, 10.292, 4.704], [8.392, 5.15, 7.664], [6.409, 4.136, 0.8], [0.531, 5.602, 7.699], [6.655, 0.184, 3.386], [7.278, 0.901, 0.509], [3.719, 8.629, 10.592], [0.677, 10.183, 2.111], [6.521, 2.534, 2.358], [6.895, 7.266, 5.932], [9.771, 9.991, 7.43], [10.494, 3.017, 8.314], [9.826, 9.878, 9.8], [3.624, 7.656, 5.942], [4.151, 0.478, 2.2], [7.272, 4.741, 3.925], [0.052, 3.566, 5.831], [5.635, 8.088, 8.817], [2.476, 8.712, 1.779], [7.691, 7.607, 3.023], [10.763, 4.289, 3.163], [1.207, 5.708, 1.073], [5.308, 10.59, 9.53], [9.038, 1.709, 6.547], [5.603, 9.248, 4.64], [1.973, 4.068, 9.783], [10.101, 4.59, 10.116]], "Si": [[9.74, 8.05, 9.796], [6.937, 10.287, 4.866], [2.413, 5.338, 0.116], [10.506, 2.895, 2.424], [4.495, 9.21, 9.197], [3.427, 2.896, 4.019], [2.72, 8.867, 6.621], [6.893, 10.728, 10.06], [10.519, 0.137, 3.216], [7.654, 1.266, 7.291], [6.958, 7.863, 9.751], [10.534, 2.32, 6.8]]}}, "notes_on_the_results": {"known_limit": "Over the 6 cells of amorphous Al₅₁Si₂₉B₂₀ oxynitride with 11% N, 4 of the 48 B atoms have only two neighbours. The learned potential's fast quench often leaves such atoms, so boron's coordination here, and the properties that depend on it, needn't be a real glass's."}, "run_times": ["melt and quench on the learned potential PET-MAD-S 1.6 (with VASP's single points, to correct its pressure), 6 runs (97 to 105 atoms): 6,130 to 7,881 s each on 4 vCPUs (AMD EPYC).", "r²SCAN+rVV10 relaxation in VASP, 6 runs (97 to 105 atoms): 225 to 916 s each on 16 vCPUs (AMD EPYC, Intel Xeon).", "r²SCAN response to a field in VASP, 4 runs (97 to 105 atoms): 959 to 2,254 s each on 16 vCPUs (AMD EPYC).", "r²SCAN+rVV10 force constants in VASP, 4 runs (97 to 105 atoms): 491 to 636 s each on 16 vCPUs (AMD EPYC).", "r²SCAN+rVV10 elastic constants in VASP, 6 runs (97 to 105 atoms): 550 to 866 s each on 16 vCPUs (AMD EPYC, Intel Xeon).", "HSE06 levels in VASP, 4 runs (97 to 105 atoms): 87 to 181 s each on 16 vCPUs (AMD EPYC, Intel Xeon).", "r²SCAN optical spectrum in VASP, 4 runs (97 to 105 atoms): 346 to 595 s each on 16 vCPUs (AMD EPYC, Intel Xeon)."]}